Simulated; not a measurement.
{"formula": "W2Co3Pt4", "space_group": "C2/m", "property": "magnetic moments under pressure", "method": {"name": "r²SCAN, from cells of slightly less and more volume with the shape and atoms relaxed, at 0 K", "program": "dft", "known_error": "In our tests of r²SCAN on three strongly magnetic metals, the net moment's fall with pressure was within 12% of the measured one in two of them, but three times too small in YFe₂, and in 29 crystals whose d ln m/d ln V was 1 or more, another meta-GGA found no magnetic order in half, and typically differed by a factor of two in the rest."}, "notes": ["The values leave out spin–orbit coupling.", "The remaining notes are on the crystal's structure and ground state.", "r²SCAN puts the magnetic metals Cr, Fe and Co too low in energy beside many of their compounds, so one that has been made can seem unstable, most of all where that element is among its competing phases.", "r²SCAN can give a metal moments that are too large, or that the real one lacks, and can choose the wrong order."], "caution": "The crystal's structure or ground state is in some doubt; see the notes after the results.", "structure": {"cell": {"a": 8.662, "b": 3.778, "c": 8.066, "beta": 109.03}, "sites": [["W", "4i", 0.3193, 0, 0.7585], ["Co", "2a", 0, 0, 0], ["Co", "4i", 0.327, 0, 0.4457], ["Pt", "4i", 0.0093, 0, 0.3352], ["Pt", "4i", 0.3377, 0, 0.1085]], "relaxed_in": "r²SCAN", "starting_structure": "a calculated one from the Alexandria database"}, "values": {"log_moment_slope_with_log_volume": 1.71, "hydrostatic_bulk_modulus_GPa": 263}, "ground_state": {"method": "r²SCAN", "program": "dft", "energy_above_hull_meV_per_atom": 85, "magnetic_order": "ferrimagnetic", "kind_of_order_is_decided_in_this_method": false}, "notes_on_the_results": {"notes": ["With 2% less and more volume (steps of 0.02 in ln V), and the shape and atoms relaxed, in the same magnetic order, the pressure changes by +5.52 and −4.99 GPa, which is a bulk modulus of 263 GPa. Each 1% of volume changes a by 0.32%, b by 0.29% and c by 0.35%, and the angles too.", "The integral of the spin density's size, which is 0.65 μB per atom, changes by −3.41% when squeezed and by +3.41% when stretched, so d ln m/d ln V is 1.71. The net moment changes by −0.011 and +0.015 μB per formula unit.", "The remaining notes are on the crystal's structure and ground state.", "The magnetic order is undecided, since the lowest states are too close to rank with confidence."]}, "run_times": {"this_property": ["r²SCAN relaxation in a fixed cell, 9 runs (9 atoms, 675 k-points, spin-polarised): from 33 s (2 steps) to 96 s (4 steps) on 16 vCPUs (Intel Xeon), summing to 11 min."]}}